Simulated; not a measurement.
{"material": "amorphous Si₅₃Mg₂₈K₁₃Zn₆ oxide", "family": "silicate glasses and oxynitrides", "design": {"base": "Si", "second": "Zn", "second_percent": 6, "third": "K", "third_percent": 13, "fourth": "Mg", "fourth_percent": 28, "nitrogen": 0}, "nominal_atomic_percent": {"K": 5.27, "Mg": 11.36, "O": 59.43, "Si": 21.5, "Zn": 2.43}, "method": "One cell of this glass, which learned potentials quenched from the melt and DFT then relaxed. One cell's values scatter about the glass's. Springs kept the hot anions from pairing. So fast a quench leaves more disorder than a real glass has, and the composition may really crystallise or unmix. VASP then calculated the cells in r²SCAN+rVV10 at one k-point, without spin. A cell counts as relaxed if no force is over 0.15 eV/Å. A learned potential proposes how the ions follow a strain or a field, and directions in which it slides are pinned. That can leave one cell's modulus a fifth too high. The moduli are Voigt's averages, an upper bound. Neighbours are counted within 1.32 times the cation's usual distance to its three nearest anions, and their means are over the cations. The mean bond length averages each kind of bond's median. The formation energy is from the elements' crystals and molecules, whose runs had their own cutoff and k-meshes, with no correction. The electrons' responses are plain r²SCAN's. The spectrum is of independent electrons on a finer mesh, with the empty bands raised by HSE06's shift. Tauc's line is fitted where α is 30,000 to 200,000 per cm, and no gap is given where it ends well below the cells' lowest transitions. The index is at 633 nm, from ε∞ in a finite field, with that spectrum's dispersion.", "check_against_measurements": {"summary": "Against measurements on dense films and bulk glasses of oxides and oxynitrides, this method's mean error, and its root-mean-square error in a change, were: density 1% low and 5% (45 cases); Young's modulus 18% low and 21% (29 cases); index 1% high and 3% (34 cases); dielectric constant κ 3% low and 37% (76 cases); Tauc gap 13% low and 23% (31 cases, and 1 with no value). Over amorphous materials of all sorts, they were 1% high and 2% for 50 bond lengths, and 1% high and 13% for 53 coordination numbers. No formation energy or thermal conductivity was compared.", "properties": {"density": {"bar": "met", "least_change_taken_as_resolved": "12%"}, "Young's modulus": {"bar": "missed, with an error in a change of 21% (23% among films), against a bar of 11% and 64% for predicting no change", "least_change_taken_as_resolved": "26%"}, "refractive index": {"bar": "missed, with an error in a change of 4.1% among films, against a bar of 3.5% and 19% for predicting no change", "least_change_taken_as_resolved": "7%"}, "dielectric constant κ": {"bar": "missed, with an error in a change of 37% (45% among films), against a bar of 15% and 90% for predicting no change", "least_change_taken_as_resolved": "45%"}, "Tauc gap": {"bar": "missed, with an error in a change of 23%, against a bar of 9% and 39% for predicting no change", "least_change_taken_as_resolved": "26%"}, "mean bond length": {"bar": "missed, with an error in a change of 2.7% among films, against a bar of 2% and 22% for predicting no change", "least_change_taken_as_resolved": "4%"}, "mean coordination number": {"bar": "missed, with an error in a change of 13% (15% among films), against a bar of 10% and 69% for predicting no change", "least_change_taken_as_resolved": "17%"}}}, "atoms_in_the_cell": {"K": 4, "Mg": 12, "O": 59, "Si": 21, "Zn": 3}, "density_g_per_cm3": 2.623, "youngs_modulus_gpa": 64.168, "mean_coordination": 4.55, "mean_bond_length_angstrom": 1.997, "formation_energy_ev_per_atom": -2.848, "static_dielectric_constant": 6.337, "refractive_index": 1.54, "tauc_gap_ev": 5.367, "bulk_modulus_gpa": 48.365, "shear_modulus_gpa": 25.088, "electronic_dielectric_constant": 2.338, "hse06_gap_between_levels_at_gamma_ev": 4.703, "failures": [], "structure_from_the_learned_potential": {"cubic_cell_side_angstrom": 11.214, "positions_angstrom": {"K": [[8.35, 6.327, 3.88], [4.87, 7.022, 7.562], [8.742, 2.729, 1.425], [1.411, 10.394, 0.742]], "Mg": [[0.759, 10.621, 8.164], [0.723, 0.247, 5.08], [2.353, 2.234, 9.706], [1.326, 3.561, 1.134], [4.249, 1.882, 0.754], [0.453, 2.646, 7.229], [0.196, 5.811, 5.834], [1.343, 5.629, 3.015], [9.342, 0.103, 3.996], [4.446, 5.446, 3.748], [5.878, 10.14, 0.237], [9.148, 10.187, 9.948]], "O": [[7.536, 5.598, 10.876], [5.744, 0.72, 1.389], [2.884, 2.702, 1.891], [8.533, 1.232, 7.972], [1.591, 8.913, 2.939], [9.75, 2.465, 10.008], [6.022, 2.519, 5.634], [2.831, 4.194, 4.057], [10.456, 0.064, 10.832], [2.495, 2.387, 6.564], [9.422, 3.673, 7.672], [3.761, 3.388, 10.668], [6.134, 4.466, 3.711], [1.916, 10.998, 6.541], [6.296, 9.668, 2.326], [3.364, 0.555, 10.883], [9.637, 6.038, 6.389], [5.467, 4.974, 9.356], [7.412, 3.26, 9.402], [8.184, 0.329, 2.492], [4.838, 9.999, 9.613], [6.169, 0.279, 4.152], [2.942, 6.677, 3.435], [0.645, 1.259, 8.862], [10.911, 9.948, 4.283], [2.165, 9.937, 9.311], [0.482, 7.999, 0.164], [1.451, 3.699, 8.685], [6.641, 8.405, 4.686], [7.553, 4.571, 5.909], [0.282, 3.941, 2.807], [0.216, 7.047, 4.188], [6.237, 10.453, 7.414], [0.212, 3.798, 5.441], [4.204, 1.89, 3.842], [9.986, 10.274, 8.09], [4.346, 0.49, 5.99], [1.506, 1.886, 4.033], [3.087, 5.692, 9.419], [7.231, 10.541, 10.037], [10.186, 8.418, 2.324], [6.824, 8.276, 8.759], [3.544, 8.157, 1.336], [1.477, 5.506, 0.921], [10.723, 1.002, 6.445], [4.808, 4.932, 5.843], [0.86, 2.184, 11.198], [4.5, 5.768, 0.5], [9.008, 8.558, 11.096], [1.786, 5.687, 7.068], [10.187, 6.248, 0.653], [5.861, 8.128, 0.141], [4.16, 8.992, 3.753], [5.567, 7.126, 2.579], [10.205, 1.821, 3.854], [7.746, 5.597, 8.261], [0.554, 6.008, 9.589], [8.622, 10.862, 5.768], [3.481, 0.879, 8.436]], "Si": [[0.086, 8.556, 3.548], [0.499, 6.343, 11.174], [6.134, 4.113, 5.274], [5.714, 8.583, 3.412], [8.64, 5.015, 7.04], [6.636, 0.08, 2.581], [11.014, 1.432, 10.251], [10.143, 7.902, 0.778], [0.107, 2.922, 4.071], [6.363, 9.814, 8.854], [4.894, 7.251, 1.019], [1.694, 5.269, 8.66], [2.859, 2.672, 3.481], [4.181, 4.901, 10.34], [8.746, 2.619, 8.749], [3.437, 10.845, 9.556], [9.445, 0.204, 7.054], [5.217, 1.315, 4.95], [3.048, 0.89, 6.855], [3.025, 8.177, 2.898], [7.078, 4.861, 9.554]], "Zn": [[7.025, 9.813, 5.892], [7.481, 7.466, 10.375], [2.982, 4.224, 6.139]]}}, "structure_relaxed_by_dft": {"cubic_cell_side_angstrom": 11.13, "positions_angstrom": {"K": [[8.28, 6.225, 3.733], [4.821, 7.044, 7.479], [8.371, 2.675, 1.45], [1.432, 10.518, 0.895]], "Mg": [[0.737, 10.503, 8.296], [0.886, 0.175, 5.182], [2.197, 2.386, 9.405], [1.549, 3.53, 1.037], [4.292, 1.757, 0.731], [0.321, 2.711, 7.11], [0.208, 5.824, 5.726], [1.082, 5.761, 2.75], [9.401, 0.281, 4.022], [4.37, 5.307, 3.659], [5.721, 10.147, 0.311], [8.952, 10.199, 9.812]], "O": [[7.419, 5.57, 10.755], [5.873, 0.945, 1.576], [2.939, 2.474, 1.924], [8.591, 1.203, 8.008], [1.564, 8.815, 2.905], [9.709, 2.547, 10.039], [5.886, 2.501, 5.54], [3.01, 3.912, 4.135], [10.347, 0.07, 10.715], [2.517, 2.377, 6.749], [9.375, 3.647, 7.623], [3.566, 3.34, 10.605], [6.085, 4.378, 3.594], [1.966, 10.876, 6.712], [6.096, 9.642, 2.31], [3.986, 11.116, 11.03], [9.587, 6.025, 6.367], [5.353, 4.821, 9.259], [7.349, 3.201, 9.353], [8.2, 0.135, 2.573], [4.666, 9.639, 8.956], [6.166, 0.169, 4.278], [2.813, 6.486, 3.328], [0.536, 1.317, 8.724], [10.909, 9.958, 4.282], [2.065, 9.912, 9.535], [0.464, 8.082, 0.156], [1.202, 3.834, 8.575], [6.645, 8.269, 4.591], [7.576, 4.457, 5.762], [0.475, 3.934, 2.705], [0.102, 7.033, 4.089], [6.548, 10.485, 7.314], [0.228, 3.837, 5.348], [3.96, 1.39, 3.996], [9.949, 10.17, 8.001], [4.436, 0.47, 6.311], [1.376, 1.804, 4.025], [3.011, 5.653, 9.308], [6.979, 10.484, 9.974], [10.06, 8.506, 2.291], [6.901, 8.216, 8.592], [3.471, 8.066, 1.317], [1.452, 5.511, 0.738], [10.648, 1.041, 6.277], [4.848, 4.964, 5.779], [1.005, 2.085, 11.066], [4.431, 5.7, 0.462], [8.879, 8.585, 10.978], [1.817, 5.741, 6.928], [10.104, 6.317, 0.642], [5.733, 8.117, 0.048], [4.09, 8.771, 3.801], [5.524, 7.046, 2.49], [9.925, 2.107, 3.675], [7.594, 5.495, 8.119], [0.508, 6.231, 9.384], [8.628, 10.797, 5.679], [3.392, 0.886, 8.68]], "Si": [[0.042, 8.569, 3.509], [0.469, 6.436, 10.994], [6.109, 4.076, 5.172], [5.652, 8.468, 3.374], [8.58, 4.968, 6.943], [6.639, 0.068, 2.685], [10.933, 1.45, 10.186], [10.036, 7.986, 0.75], [0.085, 2.972, 3.968], [6.318, 9.719, 8.676], [4.826, 7.197, 0.953], [1.603, 5.372, 8.511], [2.842, 2.437, 3.52], [4.07, 4.839, 10.239], [8.727, 2.619, 8.744], [3.498, 10.576, 9.571], [9.421, 0.197, 6.978], [5.151, 1.164, 5.063], [3.071, 0.877, 7.05], [2.966, 8.022, 2.874], [6.969, 4.797, 9.446]], "Zn": [[7.081, 9.687, 5.756], [7.404, 7.437, 10.258], [3.033, 4.183, 6.113]]}}, "run_times": ["melt and quench on the learned potential PET-MAD-S 1.6 (with VASP's single points, to correct its pressure), 6 runs (99 to 101 atoms): 7,254 to 8,205 s each on 4 vCPUs (AMD EPYC).", "r²SCAN+rVV10 relaxation in VASP, 6 runs (99 to 101 atoms): 400 to 2,045 s each on 16 vCPUs (AMD EPYC, Intel Xeon).", "r²SCAN response to a field in VASP, 4 runs (99 to 101 atoms): 1,188 to 1,628 s each on 16 vCPUs (AMD EPYC).", "r²SCAN+rVV10 force constants in VASP, 4 runs (99 to 101 atoms): 647 to 1,014 s each on 16 vCPUs (AMD EPYC).", "r²SCAN+rVV10 elastic constants in VASP, 6 runs (99 to 101 atoms): 1,446 to 2,156 s each on 16 vCPUs (AMD EPYC, Intel Xeon).", "HSE06 levels in VASP, 4 runs (99 to 101 atoms): 175 to 225 s each on 16 vCPUs (AMD EPYC).", "r²SCAN optical spectrum in VASP, 4 runs (99 to 101 atoms): 608 to 1,052 s each on 16 vCPUs (AMD EPYC)."]}